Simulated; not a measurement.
{"formula": "RbAcSiS4", "space_group": "P2_1/m", "property": "relaxed structure and formation energy", "method": {"name": "r²SCAN+rVV10", "program": "dft", "known_error": "On compounds with a large volume per atom in our tests, it missed measured formation enthalpies by 0.06 eV per atom and volumes by 1.7% on average."}, "notes": ["A learned potential took the relaxation's first steps, and DFT finished it. No distortion of lower symmetry was looked for, except any that an order of spins or orbitals brings, so the crystal may be unstable against one.", "The values with spin–orbit coupling rest on a further run, with no atom moved. All the others leave it out.", "The hull is built from a list of measured and predicted phases of these elements, in the same method. Most of those were relaxed by a learned potential and then loosely by DFT, which in a few left the potential's cell as it was.", "A label such as S1 counts that element's sites, in the structure's order.", "The formation energy is relative to bcc Rb, fcc Ac, diamond Si and orthorhombic S₈.", "Actinium has no stable isotope, so this crystal is radioactive.", "The gap in r²SCAN+rVV10 is typically 20 to 30% too narrow, by our tests."], "caution": "Some of these results are doubtful; see the notes after them.", "values": {"formation_energy_eV_per_atom": -1.74, "energy_above_hull_meV_per_atom": 0, "cohesive_energy_eV_per_atom": 4.85, "band_gap_eV": 3.36, "gap_is_direct": true, "least_direct_gap_eV": 3.36, "density_g_per_cm3": 4.06, "volume_Å3_per_atom": 27.4, "magnetic_order": "none", "formation_energy_with_spin_orbit_eV_per_atom": -1.738, "band_gap_with_spin_orbit_eV": 3.35, "least_direct_gap_with_spin_orbit_eV": 3.37, "dimensions_of_bonding": 3, "is_polar": false, "nearest_neighbours_Å": {"Si–S": 2.1, "Ac–S": 2.98, "Rb–S": 3.42}, "neighbours": {"Rb": "8 S at 3.42 to 3.49 Å", "Ac": "8 S (6 at 2.98 to 3.08 and 2 at 3.47 Å) [1 more S at 3.86 Å]", "Si": "4 S (1 at 2.10, 2 at 2.12 and 1 at 2.15 Å) [SiS₄ tetrahedron, angles 105 to 113°]", "S1": "1 Si at 2.15 Å, 3 Ac (1 at 3.03 and 2 at 3.47 Å) and 1 Rb at 3.49 Å", "S2": "1 Si at 2.10 Å, 1 Ac at 2.98 Å and 3 Rb (1 at 3.42 and 2 at 3.48 Å)", "S3": "1 Si at 2.12 Å, 2 Ac at 3.04 and 3.08 Å and 2 Rb at 3.45 and 3.48 Å"}, "shortest_distances_of_other_pairs_Å": {"Ac–Si": 3.52, "Rb–Si": 3.91}, "lowest_mixture_of_other_formulas": [{"formula": "Ac2SiS5", "space_group": "P2_1/c", "share_of_atoms": 0.571, "formation_energy_eV_per_atom": -1.977, "structure_is_by_analogy": true}, {"formula": "Rb2SiS3", "space_group": "C2/m", "share_of_atoms": 0.429, "formation_energy_eV_per_atom": -1.32, "structure_is_from": "the Materials Project"}], "energy_above_that_mixture_meV_per_atom": -45}, "structure": {"cell": {"a": 6.669, "b": 6.689, "c": 9.035, "beta": 107.84}, "sites": [["Rb", "2e", 0.2138, 0.25, 0.431], ["Ac", "2e", 0.2665, 0.25, 0.9514], ["Si", "2e", 0.7, 0.25, 0.8069], ["S", "2e", 0.8722, 0.25, 0.0511], ["S", "2e", 0.8964, 0.25, 0.6646], ["S", "4f", 0.5042, 0.4992, 0.2324]], "relaxed_in": "r²SCAN+rVV10", "before_relaxation": {"source": "a calculated one from the Alexandria database", "space_group": "P2_1/m", "cell": {"a": 6.8, "b": 6.739, "c": 9.263, "beta": 106.58}, "sites": [["Rb", "2e", 0.2256, 0.25, 0.4356], ["Ac", "2e", 0.2638, 0.25, 0.9501], ["Si", "2e", 0.7082, 0.25, 0.8168], ["S", "2e", 0.8776, 0.25, 0.0521], ["S", "2e", 0.9022, 0.25, 0.6744], ["S", "4f", 0.4941, 0.5005, 0.2207]]}}, "notes_on_the_results": {"notes": ["Through its 8 S, Ac shares edges with 4 Ac and 4 Si, and corners with 2 Ac. Through its 4 S, Si shares edges with 4 Ac. That count leaves out Rb.", "Another structure of this formula, one built by analogy with a form of RbLaSiS₄, in space group Pnma, lies 2 meV per atom above the crystal, which counts as a tie, and has nearly the same volume.", "No moments survive from a start with parallel spins.", "The band gap is direct, at the zone-boundary point k = (0.5, 0, 0). The valence bands are as high at the zone-boundary point k = (0.5, 0, −0.5), to within 0.01 eV. Here k is in the reciprocal axes of the conventional cell."]}, "run_times": {"relaxation_and_ground_state": ["The learned potential PET-MAD, first guess at the structure, which DFT may not use (14 atoms): 16 s on 4 vCPUs (AMD EPYC).", "r²SCAN+rVV10 single point, 2 runs (14 atoms): 37 s (3×3×3 k-mesh) and 57 s (24 k-points, spin-polarised) on 4 vCPUs (Intel Xeon).", "r²SCAN+rVV10 single point (14 atoms, 96 k-points): 19 s on 16 vCPUs (Intel Xeon).", "r²SCAN+rVV10 relaxation (14 atoms, 24 k-points, 7 steps): 82 s on 16 vCPUs (Intel Xeon).", "r²SCAN+rVV10 single point with band energies, 2 runs (14 atoms, 24 k-points): 8 s (bands at 38 k-points) and 10 s (bands at 85 k-points) on 16 vCPUs (AMD EPYC).", "r²SCAN+rVV10+SOC single point with band energies (14 atoms, 3×3×3 k-mesh, bands at 14 k-points): 93 s on 16 vCPUs (Intel Xeon).", "Together these used 64 vCPU-minutes."]}}